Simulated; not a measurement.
{"material": "amorphous Si₀.₇Nd₀.₃O₁.₈₅ on 4H-SiC", "family": "amorphous insulators on GaN and silicon carbide", "design": {"channel": "4H-SiC", "host": "Si", "guest": "Nd", "share": 0.3, "nitrogen": 0}, "what": "one periodic stack of amorphous Si₀.₇Nd₀.₃O₁.₈₅ and 4H-SiC(0001), with two interfaces", "formula": "Nd10C120H24O75Si144", "method": "Quenched from the melt with the learned potential PET-MAD, and partly relaxed in r²SCAN (our DFT code) with the channel's inner planes held. The barriers use this stack's line-up, HSE06 edges for the channel, and dielectric-dependent PBE0 edges for the vibrating glass. The channel is two mirrored halves, whose backs are capped with hydrogen and face each other across a gap.", "check_against_measurements": {"summary": "Barriers for holes were compared with 18 photoemission values from three groups, mostly of simple oxides on GaN. A change of insulator within one group's values was 0.63 eV off, against 1.03 eV for predicting no change, but among the metal oxides alone it was hardly better than predicting no change. Barriers for electrons failed the same check (1.6 eV off, no better than no change), and oxynitrides, the interface's own dipole and the other properties are unchecked.", "properties": {"barrier for holes": {"bar": "missed, with an error in a change of 0.63 eV, where 0.5 was allowed and predicting no change gives 1.03", "least_change_taken_as_resolved": "0.65 eV"}}, "failed": {"barrier for electrons": "an error in a change of 1.63 eV, against a bar of 0.50 and 1.60 for predicting no change"}}, "known_limit": "Against 12 measured cases on GaN and SiC, ten of this method's conduction edges were within about 0.8 eV, as often high as low. MgO's was about 3 eV too low, and that of an oxide of Al and Ti 1.5 eV too high. So a change in the barrier for electrons between insulators was no better than predicting none. Where our DFT code holds a lanthanide's 4f shell in the core, it uses pslibrary's PAW files with an added f projector. That projector was set by agreement with VASP, so a repeat in VASP isn't wholly independent.", "caveats": ["The learned potential treated Nd as La. DFT has Nd with its 4f shell in the core, so the edges leave out any 4f levels.", "By our own rule, a cell is partly crystallised if its cations' strongest Bragg peak is over half a perfect crystal's. Glassy ones have 0.15 to 0.4 of it, and some lie between.", "The hybrid's gaps of these glasses can miss those of real films by about 2 eV either way. Silica's is 9.9 eV against a measured 8.9 (Afanas'ev and Stesmans, 2000), and MgO's barriers on GaN are 2.3 eV for holes and 0.1 for electrons, against a measured 1.2 and 2.8 (Supardan and colleagues, 2019)."], "against_photoemission": "This very pair wasn't compared. In the check's SiO₂ on 4H-SiC, the insulator's conduction edge over the channel's valence edge is 0.13 eV above one group's measured value, and the barrier for holes is 0.88 eV above one group's measured value. This design may miss by another amount.", "quench_ps": 13.8, "partly_crystallised": false, "strongest_bragg_peak_of_the_cations": 0.226, "barriers_ev": {"electrons": 2.958, "holes": 1.699}, "r2scan_gap_at_one_k_point_ev": 2.549, "largest_force_left_ev_angstrom": 0.171, "structure_from_learned_potential": {"lattice_angstrom": [[9.228, 5.328, 0.0], [-9.228, 5.328, 0.0], [0.0, 0.0, 45.518]], "sites_fractional": [["Si", 0.0039, 0.51, 0.6022], ["Si", 0.1683, 0.8341, 0.5977], ["Si", 0.0021, 0.9943, 0.6027], ["Si", 0.1602, 0.3325, 0.6041], ["Si", 0.3358, 0.6663, 0.6004], ["Si", 0.3375, 0.1712, 0.5998], ["Si", 0.4997, 0.496, 0.6013], ["Si", 0.6618, 0.8236, 0.6029], ["Si", 0.4953, 0.992, 0.6028], ["Si", 0.666, 0.3337, 0.6014], ["Si", 0.8312, 0.668, 0.6002], ["Si", 0.8348, 0.1672, 0.6035], ["C", 0.1698, 0.6672, 0.5867], ["C", 0.3358, 0.0024, 0.5876], ["C", 0.1648, 0.1667, 0.5898], ["C", 0.3306, 0.4955, 0.5895], ["C", 0.5018, 0.8324, 0.5877], ["C", 0.5022, 0.3341, 0.5861], ["C", 0.6635, 0.6629, 0.5872], ["C", 0.833, 0.9966, 0.5908], ["C", 0.6649, 0.1629, 0.5905], ["C", 0.8339, 0.5008, 0.5887], ["C", 0.9995, 0.8319, 0.5865], ["C", 0.9982, 0.3369, 0.5893], ["Si", 0.167, 0.6661, 0.5457], ["Si", 0.3345, 0.0009, 0.5461], ["Si", 0.1658, 0.1669, 0.5471], ["Si", 0.3324, 0.4986, 0.547], ["Si", 0.5008, 0.8335, 0.5464], ["Si", 0.5006, 0.3338, 0.5457], ["Si", 0.6657, 0.666, 0.5462], ["Si", 0.8331, 0.9992, 0.5476], ["Si", 0.6662, 0.1656, 0.5474], ["Si", 0.8334, 0.5, 0.5466], ["Si", 0.9995, 0.8333, 0.5457], ["Si", 0.9998, 0.3343, 0.5472], ["C", 0.1667, 0.5, 0.533], ["C", 0.3333, 0.8333, 0.533], ["C", 0.1667, 1.0, 0.533], ["C", 0.3333, 0.3333, 0.533], ["C", 0.5, 0.6667, 0.533], ["C", 0.5, 0.1667, 0.533], ["C", 0.6667, 0.5, 0.533], ["C", 0.8333, 0.8333, 0.533], ["C", 0.6667, 1.0, 0.533], ["C", 0.8333, 0.3333, 0.533], ["C", 0.0, 0.6667, 0.533], ["C", 0.0, 0.1667, 0.533], ["Si", 0.1667, 0.5, 0.4914], ["Si", 0.3333, 0.8333, 0.4914], ["Si", 0.1667, 1.0, 0.4914], ["Si", 0.3333, 0.3333, 0.4914], ["Si", 0.5, 0.6667, 0.4914], ["Si", 0.5, 0.1667, 0.4914], ["Si", 0.6667, 0.5, 0.4914], ["Si", 0.8333, 0.8333, 0.4914], ["Si", 0.6667, 1.0, 0.4914], ["Si", 0.8333, 0.3333, 0.4914], ["Si", 0.0, 0.6667, 0.4914], ["Si", 0.0, 0.1667, 0.4914], ["C", 0.1667, 0.6667, 0.4776], ["C", 0.3333, 0.0, 0.4776], ["C", 0.1667, 0.1667, 0.4776], ["C", 0.3333, 0.5, 0.4776], ["C", 0.5, 0.8333, 0.4776], ["C", 0.5, 0.3333, 0.4776], ["C", 0.6667, 0.6667, 0.4776], ["C", 0.8333, 0.0, 0.4776], ["C", 0.6667, 0.1667, 0.4776], ["C", 0.8333, 0.5, 0.4776], ["C", 0.0, 0.8333, 0.4776], ["C", 0.0, 0.3333, 0.4776], ["Si", 0.1667, 0.6667, 0.4361], ["Si", 0.3333, 0.0, 0.4361], ["Si", 0.1667, 0.1667, 0.4361], ["Si", 0.3333, 0.5, 0.4361], ["Si", 0.5, 0.8333, 0.4361], ["Si", 0.5, 0.3333, 0.4361], ["Si", 0.6667, 0.6667, 0.4361], ["Si", 0.8333, 0.0, 0.4361], ["Si", 0.6667, 0.1667, 0.4361], ["Si", 0.8333, 0.5, 0.4361], ["Si", 0.0, 0.8333, 0.4361], ["Si", 0.0, 0.3333, 0.4361], ["C", 1.0, 0.5, 0.4224], ["C", 0.1667, 0.8333, 0.4224], ["C", 0.0, 0.0, 0.4224], ["C", 0.1667, 0.3333, 0.4224], ["C", 0.3333, 0.6667, 0.4224], ["C", 0.3333, 0.1667, 0.4224], ["C", 0.5, 0.5, 0.4224], ["C", 0.6667, 0.8333, 0.4224], ["C", 0.5, 1.0, 0.4224], ["C", 0.6667, 0.3333, 0.4224], ["C", 0.8333, 0.6667, 0.4224], ["C", 0.8333, 0.1667, 0.4224], ["Si", 1.0, 0.5, 0.3808], ["Si", 0.1667, 0.8333, 0.3808], ["Si", 0.0, 0.0, 0.3808], ["Si", 0.1667, 0.3333, 0.3808], ["Si", 0.3333, 0.6667, 0.3808], ["Si", 0.3333, 0.1667, 0.3808], ["Si", 0.5, 0.5, 0.3808], ["Si", 0.6667, 0.8333, 0.3808], ["Si", 0.5, 1.0, 0.3808], ["Si", 0.6667, 0.3333, 0.3808], ["Si", 0.8333, 0.6667, 0.3808], ["Si", 0.8333, 0.1667, 0.3808], ["C", 0.1667, 0.6667, 0.3669], ["C", 0.3333, 0.0, 0.3669], ["C", 0.1667, 0.1667, 0.3669], ["C", 0.3333, 0.5, 0.3669], ["C", 0.5, 0.8333, 0.3669], ["C", 0.5, 0.3333, 0.3669], ["C", 0.6667, 0.6667, 0.3669], ["C", 0.8333, 0.0, 0.3669], ["C", 0.6667, 0.1667, 0.3669], ["C", 0.8333, 0.5, 0.3669], ["C", 0.0, 0.8333, 0.3669], ["C", 0.0, 0.3333, 0.3669], ["H", 0.1667, 0.6667, 0.3434], ["H", 0.3333, 0.0, 0.3434], ["H", 0.1667, 0.1667, 0.3434], ["H", 0.3333, 0.5, 0.3434], ["H", 0.5, 0.8333, 0.3434], ["H", 0.5, 0.3333, 0.3434], ["H", 0.6667, 0.6667, 0.3434], ["H", 0.8333, 0.0, 0.3434], ["H", 0.6667, 0.1667, 0.3434], ["H", 0.8333, 0.5, 0.3434], ["H", 0.0, 0.8333, 0.3434], ["H", 0.0, 0.3333, 0.3434], ["Si", 0.9981, 0.5067, 0.999], ["Si", 0.1641, 0.8353, 0.0005], ["Si", 0.9972, 0.0054, 1.0], ["Si", 0.1644, 0.3353, 0.0004], ["Si", 0.3334, 0.6708, 0.0001], ["Si", 0.3284, 0.1636, 0.9991], ["Si", 0.4992, 0.4988, 0.9991], ["Si", 0.6625, 0.8353, 0.0001], ["Si", 0.4988, 0.9996, 0.0004], ["Si", 0.6634, 0.3377, 0.9993], ["Si", 0.833, 0.6711, 0.0013], ["Si", 0.8315, 0.1697, 0.0006], ["C", 0.1658, 0.6685, 0.0136], ["C", 0.332, 0.0002, 0.0133], ["C", 0.1656, 0.1689, 0.0138], ["C", 0.333, 0.5021, 0.0123], ["C", 0.4981, 0.8344, 0.0151], ["C", 0.4954, 0.3317, 0.0135], ["C", 0.6643, 0.6681, 0.0131], ["C", 0.8298, 0.0014, 0.014], ["C", 0.6647, 0.17, 0.0126], ["C", 0.8314, 0.5021, 0.0139], ["C", 0.9993, 0.8391, 0.0141], ["C", 0.9985, 0.3387, 0.0134], ["Si", 0.1665, 0.6668, 0.0553], ["Si", 0.333, 1.0, 0.0552], ["Si", 0.1667, 0.167, 0.0553], ["Si", 0.3334, 0.5003, 0.0549], ["Si", 0.4996, 0.8334, 0.0558], ["Si", 0.499, 0.3328, 0.0551], ["Si", 0.6661, 0.6668, 0.0551], ["Si", 0.8326, 1.0, 0.0554], ["Si", 0.6664, 0.1674, 0.055], ["Si", 0.8331, 0.4999, 0.0553], ["Si", 0.0, 0.8348, 0.0555], ["Si", 0.9997, 0.3348, 0.0552], ["C", 0.1667, 0.5, 0.069], ["C", 0.3333, 0.8333, 0.069], ["C", 0.1667, 1.0, 0.069], ["C", 0.3333, 0.3333, 0.069], ["C", 0.5, 0.6667, 0.069], ["C", 0.5, 0.1667, 0.069], ["C", 0.6667, 0.5, 0.069], ["C", 0.8333, 0.8333, 0.069], ["C", 0.6667, 1.0, 0.069], ["C", 0.8333, 0.3333, 0.069], ["C", 0.0, 0.6667, 0.069], ["C", 0.0, 0.1667, 0.069], ["Si", 0.1667, 0.5, 0.1106], ["Si", 0.3333, 0.8333, 0.1106], ["Si", 0.1667, 1.0, 0.1106], ["Si", 0.3333, 0.3333, 0.1106], ["Si", 0.5, 0.6667, 0.1106], ["Si", 0.5, 0.1667, 0.1106], ["Si", 0.6667, 0.5, 0.1106], ["Si", 0.8333, 0.8333, 0.1106], ["Si", 0.6667, 1.0, 0.1106], ["Si", 0.8333, 0.3333, 0.1106], ["Si", 0.0, 0.6667, 0.1106], ["Si", 0.0, 0.1667, 0.1106], ["C", 0.1667, 0.6667, 0.1245], ["C", 0.3333, 0.0, 0.1245], ["C", 0.1667, 0.1667, 0.1245], ["C", 0.3333, 0.5, 0.1245], ["C", 0.5, 0.8333, 0.1245], ["C", 0.5, 0.3333, 0.1245], ["C", 0.6667, 0.6667, 0.1245], ["C", 0.8333, 0.0, 0.1245], ["C", 0.6667, 0.1667, 0.1245], ["C", 0.8333, 0.5, 0.1245], ["C", 0.0, 0.8333, 0.1245], ["C", 0.0, 0.3333, 0.1245], ["Si", 0.1667, 0.6667, 0.166], ["Si", 0.3333, 0.0, 0.166], ["Si", 0.1667, 0.1667, 0.166], ["Si", 0.3333, 0.5, 0.166], ["Si", 0.5, 0.8333, 0.166], ["Si", 0.5, 0.3333, 0.166], ["Si", 0.6667, 0.6667, 0.166], ["Si", 0.8333, 0.0, 0.166], ["Si", 0.6667, 0.1667, 0.166], ["Si", 0.8333, 0.5, 0.166], ["Si", 0.0, 0.8333, 0.166], ["Si", 0.0, 0.3333, 0.166], ["C", 1.0, 0.5, 0.1797], ["C", 0.1667, 0.8333, 0.1797], ["C", 0.0, 0.0, 0.1797], ["C", 0.1667, 0.3333, 0.1797], ["C", 0.3333, 0.6667, 0.1797], ["C", 0.3333, 0.1667, 0.1797], ["C", 0.5, 0.5, 0.1797], ["C", 0.6667, 0.8333, 0.1797], ["C", 0.5, 1.0, 0.1797], ["C", 0.6667, 0.3333, 0.1797], ["C", 0.8333, 0.6667, 0.1797], ["C", 0.8333, 0.1667, 0.1797], ["Si", 1.0, 0.5, 0.2213], ["Si", 0.1667, 0.8333, 0.2213], ["Si", 0.0, 0.0, 0.2213], ["Si", 0.1667, 0.3333, 0.2213], ["Si", 0.3333, 0.6667, 0.2213], ["Si", 0.3333, 0.1667, 0.2213], ["Si", 0.5, 0.5, 0.2213], ["Si", 0.6667, 0.8333, 0.2213], ["Si", 0.5, 1.0, 0.2213], ["Si", 0.6667, 0.3333, 0.2213], ["Si", 0.8333, 0.6667, 0.2213], ["Si", 0.8333, 0.1667, 0.2213], ["C", 0.1667, 0.6667, 0.2351], ["C", 0.3333, 0.0, 0.2351], ["C", 0.1667, 0.1667, 0.2351], ["C", 0.3333, 0.5, 0.2351], ["C", 0.5, 0.8333, 0.2351], ["C", 0.5, 0.3333, 0.2351], ["C", 0.6667, 0.6667, 0.2351], ["C", 0.8333, 0.0, 0.2351], ["C", 0.6667, 0.1667, 0.2351], ["C", 0.8333, 0.5, 0.2351], ["C", 0.0, 0.8333, 0.2351], ["C", 0.0, 0.3333, 0.2351], ["H", 0.1667, 0.6667, 0.2586], ["H", 0.3333, 0.0, 0.2586], ["H", 0.1667, 0.1667, 0.2586], ["H", 0.3333, 0.5, 0.2586], ["H", 0.5, 0.8333, 0.2586], ["H", 0.5, 0.3333, 0.2586], ["H", 0.6667, 0.6667, 0.2586], ["H", 0.8333, 0.0, 0.2586], ["H", 0.6667, 0.1667, 0.2586], ["H", 0.8333, 0.5, 0.2586], ["H", 0.0, 0.8333, 0.2586], ["H", 0.0, 0.3333, 0.2586], ["Si", 0.4069, 0.8105, 0.6595], ["O", 0.363, 0.5755, 0.7307], ["O", 0.5, 0.9806, 0.9646], ["O", 0.5943, 0.8388, 0.8223], ["O", 0.3703, 0.575, 0.8173], ["O", 0.315, 0.1435, 0.9635], ["O", 0.8155, 0.858, 0.6793], ["Si", 0.4715, 0.7004, 0.8403], ["Si", 0.9892, 0.2665, 0.6621], ["Si", 0.0711, 0.6867, 0.7799], ["Si", 0.1315, 0.2256, 0.8956], ["O", 0.5062, 0.4883, 0.9633], ["O", 0.1305, 0.3248, 0.8192], ["O", 0.4641, 0.2969, 0.9204], ["O", 0.1325, 0.3267, 0.6403], ["O", 0.3907, 0.3333, 0.8237], ["O", 0.8048, 0.1903, 0.7307], ["O", 0.191, 0.1282, 0.9105], ["O", 0.1028, 0.0929, 0.7667], ["Si", 0.2112, 0.1352, 0.7381], ["O", 0.1427, 0.3201, 0.9644], ["O", 0.5681, 0.6492, 0.8595], ["O", 0.8325, 0.688, 0.6357], ["O", 0.5219, 0.8114, 0.6826], ["Nd", 0.5961, 0.2185, 0.7255], ["O", 0.4455, 0.0075, 0.7005], ["O", 0.0001, 0.5382, 0.9625], ["Nd", 0.7976, 0.81, 0.8348], ["O", 0.639, 0.7877, 0.6379], ["O", 0.1413, 0.8201, 0.9647], ["O", 0.8974, 0.2892, 0.8458], ["O", 0.2475, 0.7514, 0.6772], ["O", 0.0551, 0.5704, 0.8798], ["O", 0.1725, 0.8341, 0.6334], ["O", 0.0594, 0.8226, 0.7653], ["O", 0.0653, 0.9385, 0.8153], ["O", 0.2547, 0.2918, 0.7237], ["O", 0.4687, 0.9586, 0.639], ["Si", 0.2475, 0.4189, 0.7421], ["Nd", 0.3862, 0.8158, 0.7358], ["O", 0.6346, 0.3808, 0.7689], ["O", 0.6436, 0.2412, 0.8705], ["Si", 0.7476, 0.4883, 0.7936], ["O", 0.6505, 0.3403, 0.6371], ["Nd", 0.2473, 0.5931, 0.9035], ["O", 0.3563, 0.0161, 0.9133], ["O", 0.8499, 0.1737, 0.9646], ["O", 0.6562, 0.3507, 0.9635], ["O", 0.9982, 0.2037, 0.9172], ["Si", 0.1576, 0.8728, 0.8331], ["Si", 0.4991, 0.8386, 0.9503], ["O", 0.4853, 0.2899, 0.6848], ["Si", 0.7357, 0.2634, 0.8408], ["Si", 0.9931, 0.6839, 0.9508], ["O", 0.8504, 0.6767, 0.9656], ["Si", 0.3004, 0.4044, 0.8106], ["O", 0.6404, 0.8354, 0.9642], ["O", 0.1833, 0.6658, 0.7613], ["O", 0.7062, 0.6102, 0.8007], ["O", 0.3631, 0.1949, 0.6355], ["Si", 0.1003, 0.7003, 0.6573], ["O", 0.0777, 0.3725, 0.7384], ["O", 0.0955, 0.8322, 0.866], ["Nd", 0.2773, 0.032, 0.6787], ["O", 0.3516, 0.6905, 0.9637], ["Si", 0.9944, 0.1773, 0.9517], ["O", 0.046, 0.1539, 0.8653], ["O", 0.4799, 0.8257, 0.9158], ["O", 0.0126, 0.9708, 0.6389], ["O", 0.6018, 0.6196, 0.6943], ["O", 0.9946, 0.0324, 0.964], ["O", 0.1226, 0.7311, 0.814], ["O", 0.3264, 0.99, 0.8349], ["Nd", 0.4481, 0.1653, 0.7973], ["O", 0.0212, 0.5513, 0.6383], ["O", 0.3059, 0.4034, 0.7745], ["O", 0.8341, 0.6307, 0.8654], ["O", 0.8514, 0.1797, 0.6395], ["O", 0.1322, 0.015, 0.7133], ["Si", 0.3274, 0.1346, 0.9277], ["O", 0.8424, 0.8698, 0.7786], ["Si", 0.5874, 0.4255, 0.9418], ["Si", 0.6382, 0.7548, 0.6745], ["O", 0.2538, 0.3918, 0.8912], ["O", 0.3435, 0.6751, 0.6361], ["O", 0.5009, 0.4756, 0.6372], ["O", 0.727, 0.3977, 0.8243], ["O", 0.3712, 0.7357, 0.8617], ["Si", 0.0121, 0.931, 0.7803], ["O", 0.5945, 0.8241, 0.7505], ["O", 0.64, 0.1288, 0.8193], ["O", 0.8872, 0.0656, 0.8198], ["O", 0.9922, 0.1745, 0.6906], ["O", 0.9086, 0.5462, 0.7803], ["Si", 0.5084, 0.3387, 0.6518], ["O", 0.6872, 0.5321, 0.9171], ["O", 0.5284, 0.0448, 0.7628], ["O", 0.0104, 0.7608, 0.6763], ["Nd", 0.4717, 0.984, 0.8764], ["Si", 0.9852, 0.6729, 0.8815], ["Si", 0.9153, 0.8224, 0.6589], ["O", 0.3607, 0.1477, 0.7488], ["Nd", 0.5862, 0.4463, 0.8724], ["O", 0.9971, 0.7108, 0.9167], ["Si", 0.9905, 0.2096, 0.8375], ["Nd", 0.7238, 0.0246, 0.7802], ["O", 0.9642, 0.3761, 0.6844], ["Si", 0.9563, 0.2751, 0.7143], ["Nd", 0.5999, 0.6287, 0.748]]}, "structure_after_r2scan": {"lattice_angstrom": [[9.228, 5.328, 0.0], [-9.228, 5.328, 0.0], [0.0, 0.0, 45.518]], "sites_fractional": [["Si", 0.0046, 0.5096, 0.6026], ["Si", 0.1699, 0.8341, 0.5988], ["Si", 0.0027, 0.9937, 0.603], ["Si", 0.1619, 0.3336, 0.6043], ["Si", 0.3392, 0.6724, 0.603], ["Si", 0.3371, 0.1693, 0.6002], ["Si", 0.4999, 0.4947, 0.6022], ["Si", 0.6624, 0.8229, 0.6028], ["Si", 0.499, 0.9939, 0.6028], ["Si", 0.6668, 0.3328, 0.6015], ["Si", 0.8318, 0.6672, 0.6004], ["Si", 0.8357, 0.1661, 0.6034], ["C", 0.171, 0.6677, 0.5874], ["C", 0.3364, 0.0018, 0.5878], ["C", 0.1656, 0.1667, 0.59], ["C", 0.3324, 0.4989, 0.5907], ["C", 0.5037, 0.8333, 0.5877], ["C", 0.5017, 0.3326, 0.5865], ["C", 0.664, 0.6614, 0.5873], ["C", 0.834, 0.9961, 0.5907], ["C", 0.6673, 0.1641, 0.59], ["C", 0.8345, 0.5003, 0.5888], ["C", 0.0011, 0.8317, 0.5869], ["C", 0.9993, 0.3368, 0.5894], ["Si", 0.1675, 0.6662, 0.5464], ["Si", 0.3344, 0.0005, 0.5464], ["Si", 0.1659, 0.1667, 0.5473], ["Si", 0.3329, 0.4998, 0.5477], ["Si", 0.5008, 0.8333, 0.5467], ["Si", 0.5005, 0.3336, 0.546], ["Si", 0.6655, 0.6653, 0.5464], ["Si", 0.8331, 0.9989, 0.5477], ["Si", 0.6666, 0.1657, 0.5474], ["Si", 0.8335, 0.4999, 0.5469], ["Si", 0.9998, 0.8332, 0.5461], ["Si", 0.9999, 0.3345, 0.5473], ["C", 0.1667, 0.5, 0.533], ["C", 0.3333, 0.8333, 0.533], ["C", 0.1667, 1.0, 0.533], ["C", 0.3333, 0.3333, 0.533], ["C", 0.5, 0.6667, 0.533], ["C", 0.5, 0.1667, 0.533], ["C", 0.6667, 0.5, 0.533], ["C", 0.8333, 0.8333, 0.533], ["C", 0.6667, 1.0, 0.533], ["C", 0.8333, 0.3333, 0.533], ["C", 0.0, 0.6667, 0.533], ["C", 0.0, 0.1667, 0.533], ["Si", 0.1667, 0.5, 0.4914], ["Si", 0.3333, 0.8333, 0.4914], ["Si", 0.1667, 1.0, 0.4914], ["Si", 0.3333, 0.3333, 0.4914], ["Si", 0.5, 0.6667, 0.4914], ["Si", 0.5, 0.1667, 0.4914], ["Si", 0.6667, 0.5, 0.4914], ["Si", 0.8333, 0.8333, 0.4914], ["Si", 0.6667, 1.0, 0.4914], ["Si", 0.8333, 0.3333, 0.4914], ["Si", 0.0, 0.6667, 0.4914], ["Si", 0.0, 0.1667, 0.4914], ["C", 0.1667, 0.6667, 0.4776], ["C", 0.3333, 0.0, 0.4776], ["C", 0.1667, 0.1667, 0.4776], ["C", 0.3333, 0.5, 0.4776], ["C", 0.5, 0.8333, 0.4776], ["C", 0.5, 0.3333, 0.4776], ["C", 0.6667, 0.6667, 0.4776], ["C", 0.8333, 0.0, 0.4776], ["C", 0.6667, 0.1667, 0.4776], ["C", 0.8333, 0.5, 0.4776], ["C", 0.0, 0.8333, 0.4776], ["C", 0.0, 0.3333, 0.4776], ["Si", 0.1667, 0.6667, 0.4361], ["Si", 0.3333, 0.0, 0.4361], ["Si", 0.1667, 0.1667, 0.4361], ["Si", 0.3333, 0.5, 0.4361], ["Si", 0.5, 0.8333, 0.4361], ["Si", 0.5, 0.3333, 0.4361], ["Si", 0.6667, 0.6667, 0.4361], ["Si", 0.8333, 0.0, 0.4361], ["Si", 0.6667, 0.1667, 0.4361], ["Si", 0.8333, 0.5, 0.4361], ["Si", 0.0, 0.8333, 0.4361], ["Si", 0.0, 0.3333, 0.4361], ["C", 1.0, 0.5, 0.4224], ["C", 0.1667, 0.8333, 0.4224], ["C", 0.0, 0.0, 0.4224], ["C", 0.1667, 0.3333, 0.4224], ["C", 0.3333, 0.6667, 0.4224], ["C", 0.3333, 0.1667, 0.4224], ["C", 0.5, 0.5, 0.4224], ["C", 0.6667, 0.8333, 0.4224], ["C", 0.5, 1.0, 0.4224], ["C", 0.6667, 0.3333, 0.4224], ["C", 0.8333, 0.6667, 0.4224], ["C", 0.8333, 0.1667, 0.4224], ["Si", 1.0, 0.5, 0.3808], ["Si", 0.1667, 0.8333, 0.3808], ["Si", 0.0, 0.0, 0.3808], ["Si", 0.1667, 0.3333, 0.3808], ["Si", 0.3333, 0.6667, 0.3808], ["Si", 0.3333, 0.1667, 0.3808], ["Si", 0.5, 0.5, 0.3808], ["Si", 0.6667, 0.8333, 0.3808], ["Si", 0.5, 1.0, 0.3808], ["Si", 0.6667, 0.3333, 0.3808], ["Si", 0.8333, 0.6667, 0.3808], ["Si", 0.8333, 0.1667, 0.3808], ["C", 0.1667, 0.6667, 0.3669], ["C", 0.3333, 0.0, 0.3669], ["C", 0.1667, 0.1667, 0.3669], ["C", 0.3333, 0.5, 0.3669], ["C", 0.5, 0.8333, 0.3669], ["C", 0.5, 0.3333, 0.3669], ["C", 0.6667, 0.6667, 0.3669], ["C", 0.8333, 0.0, 0.3669], ["C", 0.6667, 0.1667, 0.3669], ["C", 0.8333, 0.5, 0.3669], ["C", 0.0, 0.8333, 0.3669], ["C", 0.0, 0.3333, 0.3669], ["H", 0.1667, 0.6667, 0.3434], ["H", 0.3333, 0.0, 0.3434], ["H", 0.1667, 0.1667, 0.3434], ["H", 0.3333, 0.5, 0.3434], ["H", 0.5, 0.8333, 0.3434], ["H", 0.5, 0.3333, 0.3434], ["H", 0.6667, 0.6667, 0.3434], ["H", 0.8333, 0.0, 0.3434], ["H", 0.6667, 0.1667, 0.3434], ["H", 0.8333, 0.5, 0.3434], ["H", 0.0, 0.8333, 0.3434], ["H", 0.0, 0.3333, 0.3434], ["Si", 0.9986, 0.5054, 0.9993], ["Si", 0.1647, 0.8343, 0.0005], ["Si", 0.9978, 0.0039, 0.0002], ["Si", 0.1643, 0.3334, 0.0001], ["Si", 0.3338, 0.6697, 0.0], ["Si", 0.3301, 0.1632, 0.9988], ["Si", 0.5008, 0.4981, 0.9988], ["Si", 0.6632, 0.8347, 0.0002], ["Si", 0.4991, 0.9988, 0.0005], ["Si", 0.6642, 0.3366, 0.9996], ["Si", 0.8346, 0.6704, 0.001], ["Si", 0.8323, 0.1685, 0.0004], ["C", 0.1668, 0.6678, 0.0137], ["C", 0.3325, 0.9998, 0.0133], ["C", 0.1669, 0.168, 0.0137], ["C", 0.3336, 0.5008, 0.0119], ["C", 0.4984, 0.8334, 0.0152], ["C", 0.4961, 0.3312, 0.0135], ["C", 0.6655, 0.6676, 0.0128], ["C", 0.8302, 0.0004, 0.0141], ["C", 0.6656, 0.1692, 0.0126], ["C", 0.8316, 0.5011, 0.014], ["C", 1.0, 0.8382, 0.0142], ["C", 0.9991, 0.3378, 0.0135], ["Si", 0.1668, 0.6666, 0.0552], ["Si", 0.333, 0.9998, 0.055], ["Si", 0.167, 0.1668, 0.0551], ["Si", 0.3335, 0.4999, 0.0546], ["Si", 0.4995, 0.8332, 0.0557], ["Si", 0.4989, 0.3327, 0.0549], ["Si", 0.6664, 0.6667, 0.0549], ["Si", 0.8325, 0.9996, 0.0553], ["Si", 0.6666, 0.1673, 0.0549], ["Si", 0.833, 0.4997, 0.0552], ["Si", 0.0001, 0.8347, 0.0554], ["Si", 0.9998, 0.3346, 0.055], ["C", 0.1667, 0.5, 0.069], ["C", 0.3333, 0.8333, 0.069], ["C", 0.1667, 1.0, 0.069], ["C", 0.3333, 0.3333, 0.069], ["C", 0.5, 0.6667, 0.069], ["C", 0.5, 0.1667, 0.069], ["C", 0.6667, 0.5, 0.069], ["C", 0.8333, 0.8333, 0.069], ["C", 0.6667, 1.0, 0.069], ["C", 0.8333, 0.3333, 0.069], ["C", 0.0, 0.6667, 0.069], ["C", 0.0, 0.1667, 0.069], ["Si", 0.1667, 0.5, 0.1106], ["Si", 0.3333, 0.8333, 0.1106], ["Si", 0.1667, 1.0, 0.1106], ["Si", 0.3333, 0.3333, 0.1106], ["Si", 0.5, 0.6667, 0.1106], ["Si", 0.5, 0.1667, 0.1106], ["Si", 0.6667, 0.5, 0.1106], ["Si", 0.8333, 0.8333, 0.1106], ["Si", 0.6667, 1.0, 0.1106], ["Si", 0.8333, 0.3333, 0.1106], ["Si", 0.0, 0.6667, 0.1106], ["Si", 0.0, 0.1667, 0.1106], ["C", 0.1667, 0.6667, 0.1245], ["C", 0.3333, 0.0, 0.1245], ["C", 0.1667, 0.1667, 0.1245], ["C", 0.3333, 0.5, 0.1245], ["C", 0.5, 0.8333, 0.1245], ["C", 0.5, 0.3333, 0.1245], ["C", 0.6667, 0.6667, 0.1245], ["C", 0.8333, 0.0, 0.1245], ["C", 0.6667, 0.1667, 0.1245], ["C", 0.8333, 0.5, 0.1245], ["C", 0.0, 0.8333, 0.1245], ["C", 0.0, 0.3333, 0.1245], ["Si", 0.1667, 0.6667, 0.166], ["Si", 0.3333, 0.0, 0.166], ["Si", 0.1667, 0.1667, 0.166], ["Si", 0.3333, 0.5, 0.166], ["Si", 0.5, 0.8333, 0.166], ["Si", 0.5, 0.3333, 0.166], ["Si", 0.6667, 0.6667, 0.166], ["Si", 0.8333, 0.0, 0.166], ["Si", 0.6667, 0.1667, 0.166], ["Si", 0.8333, 0.5, 0.166], ["Si", 0.0, 0.8333, 0.166], ["Si", 0.0, 0.3333, 0.166], ["C", 1.0, 0.5, 0.1797], ["C", 0.1667, 0.8333, 0.1797], ["C", 0.0, 0.0, 0.1797], ["C", 0.1667, 0.3333, 0.1797], ["C", 0.3333, 0.6667, 0.1797], ["C", 0.3333, 0.1667, 0.1797], ["C", 0.5, 0.5, 0.1797], ["C", 0.6667, 0.8333, 0.1797], ["C", 0.5, 1.0, 0.1797], ["C", 0.6667, 0.3333, 0.1797], ["C", 0.8333, 0.6667, 0.1797], ["C", 0.8333, 0.1667, 0.1797], ["Si", 1.0, 0.5, 0.2213], ["Si", 0.1667, 0.8333, 0.2213], ["Si", 0.0, 0.0, 0.2213], ["Si", 0.1667, 0.3333, 0.2213], ["Si", 0.3333, 0.6667, 0.2213], ["Si", 0.3333, 0.1667, 0.2213], ["Si", 0.5, 0.5, 0.2213], ["Si", 0.6667, 0.8333, 0.2213], ["Si", 0.5, 1.0, 0.2213], ["Si", 0.6667, 0.3333, 0.2213], ["Si", 0.8333, 0.6667, 0.2213], ["Si", 0.8333, 0.1667, 0.2213], ["C", 0.1667, 0.6667, 0.2351], ["C", 0.3333, 0.0, 0.2351], ["C", 0.1667, 0.1667, 0.2351], ["C", 0.3333, 0.5, 0.2351], ["C", 0.5, 0.8333, 0.2351], ["C", 0.5, 0.3333, 0.2351], ["C", 0.6667, 0.6667, 0.2351], ["C", 0.8333, 0.0, 0.2351], ["C", 0.6667, 0.1667, 0.2351], ["C", 0.8333, 0.5, 0.2351], ["C", 0.0, 0.8333, 0.2351], ["C", 0.0, 0.3333, 0.2351], ["H", 0.1667, 0.6667, 0.2586], ["H", 0.3333, 0.0, 0.2586], ["H", 0.1667, 0.1667, 0.2586], ["H", 0.3333, 0.5, 0.2586], ["H", 0.5, 0.8333, 0.2586], ["H", 0.5, 0.3333, 0.2586], ["H", 0.6667, 0.6667, 0.2586], ["H", 0.8333, 0.0, 0.2586], ["H", 0.6667, 0.1667, 0.2586], ["H", 0.8333, 0.5, 0.2586], ["H", 0.0, 0.8333, 0.2586], ["H", 0.0, 0.3333, 0.2586], ["Si", 0.4183, 0.8381, 0.6643], ["O", 0.3559, 0.5469, 0.7241], ["O", 0.5002, 0.9793, 0.9649], ["O", 0.5836, 0.7746, 0.8139], ["O", 0.3378, 0.5118, 0.8267], ["O", 0.3224, 0.145, 0.9631], ["O", 0.8135, 0.8511, 0.6796], ["Si", 0.4756, 0.6607, 0.8384], ["Si", 0.9897, 0.2575, 0.6617], ["Si", 0.0888, 0.6568, 0.7793], ["Si", 0.1326, 0.2147, 0.8954], ["O", 0.5116, 0.4882, 0.9628], ["O", 0.1176, 0.2619, 0.8121], ["O", 0.471, 0.2978, 0.9194], ["O", 0.1339, 0.3265, 0.6404], ["O", 0.3909, 0.2937, 0.8148], ["O", 0.8063, 0.1494, 0.7302], ["O", 0.1924, 0.118, 0.9108], ["O", 0.1571, 0.0738, 0.7709], ["Si", 0.2288, 0.1161, 0.738], ["O", 0.1412, 0.3151, 0.9642], ["O", 0.5834, 0.6141, 0.8555], ["O", 0.8335, 0.6852, 0.6359], ["O", 0.5239, 0.7947, 0.683], ["Nd", 0.6058, 0.1786, 0.7217], ["O", 0.4446, 0.9671, 0.6915], ["O", 0.0003, 0.5359, 0.9631], ["Nd", 0.7961, 0.7668, 0.8276], ["O", 0.6424, 0.7831, 0.6375], ["O", 0.1429, 0.8184, 0.9648], ["O", 0.9014, 0.2662, 0.8402], ["O", 0.2398, 0.7401, 0.6796], ["O", 0.0644, 0.5473, 0.8844], ["O", 0.1772, 0.8352, 0.6348], ["O", 0.0817, 0.7979, 0.7659], ["O", 0.0649, 0.8969, 0.8169], ["O", 0.2658, 0.2748, 0.7271], ["O", 0.4831, 0.9723, 0.6386], ["Si", 0.2459, 0.4041, 0.7413], ["Nd", 0.3935, 0.7826, 0.7326], ["O", 0.6524, 0.3409, 0.7628], ["O", 0.6456, 0.214, 0.8652], ["Si", 0.7599, 0.4577, 0.7872], ["O", 0.6509, 0.3357, 0.6373], ["Nd", 0.2744, 0.5887, 0.9017], ["O", 0.3704, 0.0202, 0.9129], ["O", 0.8512, 0.1712, 0.9646], ["O", 0.6568, 0.3477, 0.9638], ["O", 0.9961, 0.1889, 0.9165], ["Si", 0.1723, 0.8422, 0.8318], ["Si", 0.4999, 0.8387, 0.9503], ["O", 0.4879, 0.2706, 0.6849], ["Si", 0.7386, 0.2376, 0.8351], ["Si", 0.997, 0.6813, 0.9504], ["O", 0.8553, 0.6766, 0.9654], ["Si", 0.2925, 0.3655, 0.8083], ["O", 0.6406, 0.835, 0.9643], ["O", 0.2054, 0.64, 0.7614], ["O", 0.7186, 0.5828, 0.7902], ["O", 0.3598, 0.1887, 0.6363], ["Si", 0.1028, 0.697, 0.6581], ["O", 0.074, 0.3443, 0.7384], ["O", 0.1394, 0.8105, 0.8666], ["Nd", 0.2743, 0.026, 0.6778], ["O", 0.3535, 0.6896, 0.9635], ["Si", 0.994, 0.1721, 0.9513], ["O", 0.0561, 0.1487, 0.8644], ["O", 0.4829, 0.8259, 0.9157], ["O", 0.0135, 0.9693, 0.6393], ["O", 0.6081, 0.6011, 0.6908], ["O", 0.9941, 0.0284, 0.9644], ["O", 0.1329, 0.6957, 0.814], ["O", 0.3392, 0.9667, 0.8301], ["Nd", 0.455, 0.1358, 0.792], ["O", 0.0204, 0.5484, 0.6389], ["O", 0.3191, 0.4222, 0.7737], ["O", 0.8626, 0.6217, 0.8635], ["O", 0.8516, 0.174, 0.6394], ["O", 0.1316, 0.0004, 0.7137], ["Si", 0.3348, 0.1343, 0.9272], ["O", 0.8753, 0.8708, 0.7768], ["Si", 0.592, 0.4237, 0.9416], ["Si", 0.6382, 0.7422, 0.6733], ["O", 0.2591, 0.3798, 0.8933], ["O", 0.351, 0.6985, 0.638], ["O", 0.4992, 0.4674, 0.638], ["O", 0.7315, 0.3763, 0.8198], ["O", 0.4082, 0.7297, 0.8611], ["Si", 0.0378, 0.9094, 0.7807], ["O", 0.5955, 0.7819, 0.748], ["O", 0.6452, 0.1054, 0.8129], ["O", 0.8647, 0.0162, 0.8235], ["O", 0.0043, 0.1635, 0.6886], ["O", 0.9268, 0.516, 0.7778], ["Si", 0.5088, 0.3308, 0.6524], ["O", 0.7001, 0.5285, 0.9175], ["O", 0.5296, 0.005, 0.7573], ["O", 0.0112, 0.7594, 0.6764], ["Nd", 0.4651, 0.9687, 0.8753], ["Si", 0.0078, 0.6604, 0.8821], ["Si", 0.9156, 0.8192, 0.6591], ["O", 0.3822, 0.1233, 0.7413], ["Nd", 0.6246, 0.435, 0.8732], ["O", 0.0042, 0.7075, 0.9162], ["Si", 0.9849, 0.1727, 0.8349], ["Nd", 0.7151, 0.9747, 0.7788], ["O", 0.9514, 0.3514, 0.6859], ["Si", 0.9563, 0.2471, 0.7138], ["Nd", 0.5808, 0.5773, 0.7421]]}, "definitions": "The barrier for holes is the channel's valence edge less the insulator's, and that for electrons is the insulator's conduction edge less the channel's. By our own rule, the glass's valence edge passes over one filled level for every 20 anions, which in oxides usually puts it 0.2 to 0.7 eV under the highest, and with nitrogen can put it further. Its conduction edge passes over up to as many empty levels that are spread over fewer than ten atoms.", "run_times": ["r²SCAN and HSE06 on the channel's crystal in our DFT code (8 atoms): 8 s on 16 vCPUs (Intel Xeon).", "melt, quench and vibrations of the glass with PET-MAD, 6 runs (114 atoms): 889 to 2,690 s each on 4 vCPUs (AMD EPYC, Intel Xeon).", "r²SCAN relaxation of the glass in our DFT code, 6 runs (114 atoms): 213 to 522 s each on 16 vCPUs (AMD EPYC, Intel Xeon).", "levels of the glass in our DFT code, once with HSE06 and twice with dielectric-dependent PBE0, 6 runs (114 atoms): 243 to 444 s each on 16 vCPUs (AMD EPYC, Intel Xeon).", "melt and quench of the insulator on the channel with PET-MAD, 10 runs (277 atoms): 1,425 to 2,249 s each on 16 vCPUs (AMD EPYC).", "r²SCAN relaxation of the stack in our DFT code, 10 runs (373 atoms): 254 to 602 s each on 16 vCPUs (Intel Xeon)."]}